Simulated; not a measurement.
{"formula": "PbTiO3", "space_group": "P4mm", "property": "a dopant's or impurity's charge states, levels and formation energy", "of": {"defect": "Nb on Pb's site"}, "series": ["Guests on Pb's site in PbTiO3 (P4mm)", "Nb on Pb's site in different crystals"], "results": {"r²SCAN": {"method": {"name": "r²SCAN supercell at one k-point, searched from several starting structures in PBEsol, corrected for its size, and set against HSE06's band edges, with the energies of the states that are stable or nearly so from a larger supercell of 115 atoms", "program": "VASP 6.6.1 for the supercells and the alignment of the band edges, and our DFT code for the host's permittivities, gap in HSE06 and competing phases, with our own scripts for the search, the relaxations and the size correction", "known_error": "As it's run here, against 33 measured levels of 4d and 5d metals on a site (21 in Si or Ge), this method was 0.18 eV off on average, or 14% of the gap (35% at worst), and mostly too high, where guessing mid-gap is 26% off. Any that it didn't find in the gap (5) count as at its edge. That passed our mark. The tests of the method as it's run here weren't blind: the calculation, and our rules for which values count, were refined after results on those cases had been seen, though nothing was fitted to them. Formation energies were checked only for 8 interstitial 3d metals in Si, and were 0.43 eV (16%) from measured ones on average, and mostly too low.", "formation_energies": "They are VASP's, all shifted by under 0.01 eV, which is our DFT code's difference from it on single points at a charge of +3, each with its own elements. That is because VASP's PAW files here are lighter."}, "values": {"host_band_gap_in_HSE06_eV": 3.06, "stable_charges": [3, 2, 1], "further_charges_may_be_stable": true, "transition_levels": [{"charges": "+3/+2", "above_valence_band_eV": 1.78, "below_conduction_band_eV": 1.28}, {"charges": "+2/+1", "above_valence_band_eV": null, "below_conduction_band_eV": null}], "formation_energy_with_fermi_level_at_valence_band_top_eV": {"+3": -3.28, "+2": -1.5, "+1": null}, "formation_energy_with_fermi_level_in_mid_gap_eV": 1.3, "growth_for_these_energies": {"favours_the_defect": "most", "chemical_potentials_from_elements_at_0_K_eV": {"Nb": -3.69, "Pb": 0.0}, "in_equilibrium_with": ["elemental Pb", "solid Pb₁₄Nb₁₀O₃₉ from the Materials Project", "solid PbTi₃O₇ from the Materials Project"]}, "unpaired_electrons": {"+3": 0, "+2": 1}, "capture_of_a_carrier": {"charge_before": 2, "captures": "hole", "zero_phonon_line_eV": 1.78, "relaxation_energy_eV": 0.64, "mean_phonon_energy_meV": 69, "huang_rhys_factor": 9.3, "classical_barrier_to_nonradiative_capture_eV": 0.51, "emission_peak_if_radiative_eV": 1.14, "emission_width_at_300_K_eV": 0.53}}, "bader_charges": {"method": "Bader's partition of r²SCAN's density in our DFT code, on VASP's structures and spins, in units of e. They are usually much smaller than formal charges.", "by_the_cell's_charge": {"+3": {"guest": 2.91, "atom_that_it_replaces": 1.43, "nearest_neighbours": [{"element": "O", "count": 8, "mean_charge": -1.19, "in_the_perfect_crystal": -1.22}]}, "+2": {"guest": 2.52, "atom_that_it_replaces": 1.43, "nearest_neighbours": [{"element": "O", "count": 8, "mean_charge": -1.21, "in_the_perfect_crystal": -1.22}]}}}, "second_code": {"method": "Our DFT code repeated the stable states in r²SCAN as single points on VASP's structures and spins, with its own PAW files and its own energies of the elements. It then searched each for a lower electronic state, with the spin free and the atoms held. The structures, the band edges, any change in a larger supercell and any hydrogen-like estimate are taken from the first calculation, so those aren't checked.", "levels_above_valence_band": {"(+3/+2)": {"VASP_eV": 1.78, "dft_eV": 1.79, "difference_as_percent_of_the_gap": 0.5}}, "formation_energy_from_the_elements_in_mid_gap": {"VASP_eV": -2.38, "dft_eV": -2.38, "difference_as_percent": -0.2}, "search_by_charge": {"+3": "It found no state more than 0.05 eV lower.", "+2": "It found no state more than 0.05 eV lower."}}, "g0w0": {"method": "Our DFT code ran G₀W₀ from r²SCAN, without spin–orbit coupling, on the host's own cell, with a k-mesh of 4×4×3, and on the defect's closed shells, with the supercell's 60 sites and one k-point. A closed shell's quasiparticle gives the level with the atoms held, and our own code corrects that for the cell's size, taking its charge as a point. VASP's energy of the relaxation that follows is added where an electron leaves, and subtracted where one arrives. A level that takes several electrons at once is the mean of its steps. These levels weren't converged in the cell's size or checked against measurements, and a d or f level can depend strongly on the functional from which G₀W₀ starts.", "host's_gap_eV": 3.33, "levels": {"(+3/+2)": {"r²SCAN's_level_as_percent_of_HSE06's_gap": 58, "G₀W₀'s_level_above_its_valence_band_eV": 1.96, "as_percent_of_its_gap": 59, "steps": [{"from_charge": 3, "to_charge": 2, "G₀W₀'s_level_with_the_atoms_held_eV": 2.46, "r²SCAN's_relaxation_energy_eV": 0.67, "change_in_a_larger_supercell_eV": 0.17}]}}}}, "HSE06": {"method": {"name": "HSE06 supercell at one k-point, with the atoms relaxed from where r²SCAN left them after a search in PBEsol, and corrected for its size, with r²SCAN's changes of energy in a larger supercell of 115 atoms", "program": "Our DFT code, after the semilocal runs in VASP 6.6.1, with our own scripts for the search, the relaxations and the size correction", "known_error": "As it's run here, against 33 measured levels of 4d and 5d metals on a site (21 in Si or Ge), this method was 0.12 eV off on average, or 10% of the gap (32% at worst), and mostly too high, where guessing mid-gap is 26% off. Any that it didn't find in the gap (6) count as at its edge. That passed our mark. The tests of the method as it's run here weren't blind: the calculation, and our rules for which values count, were refined after results on those cases had been seen, though nothing was fitted to them."}, "values": {"host_band_gap_eV": 3.12, "stable_charges": [3, 2, 1, 0], "further_charges_may_be_stable": true, "transition_levels": [{"charges": "+3/+2", "above_valence_band_eV": 1.72, "below_conduction_band_eV": 1.39}, {"charges": "+2/+1", "above_valence_band_eV": 2.58, "below_conduction_band_eV": 0.53}, {"charges": "+1/0", "above_valence_band_eV": null, "below_conduction_band_eV": null}], "capture_of_a_carrier": {"charge_before": 2, "captures": "hole", "zero_phonon_line_eV": 1.72, "relaxation_energy_eV": 0.7, "mean_phonon_energy_meV": 71, "huang_rhys_factor": 10.0, "classical_barrier_to_nonradiative_capture_eV": 0.37, "emission_peak_if_radiative_eV": 1.02, "emission_width_at_300_K_eV": 0.56}}}, "DD-RSH-CAM": {"method": {"name": "DD-RSH-CAM supercell at one k-point, with the atoms relaxed from where r²SCAN left them after a search in PBEsol, and corrected for its size, with r²SCAN's changes of energy in a larger supercell of 115 atoms", "program": "Our DFT code, after the semilocal runs in VASP 6.6.1, with our own scripts for the search, the relaxations and the size correction", "known_error": "As it's run here, against 31 measured levels of 4d and 5d metals on a site (21 in Si or Ge), this method was 0.17 eV off on average, or 13% of the gap (32% at worst), and mostly too high, where guessing mid-gap is 25% off. Any that it didn't find in the gap (6) count as at its edge. That passed our mark. It gave no value for 2 more. The tests of the method as it's run here weren't blind: the calculation, and our rules for which values count, were refined after results on those cases had been seen, though nothing was fitted to them."}, "values": {"host_band_gap_eV": 3.86, "stable_charges": [3, 2, 1, 0], "further_charges_may_be_stable": true, "transition_levels": [{"charges": "+3/+2", "above_valence_band_eV": 1.87, "below_conduction_band_eV": 1.99}, {"charges": "+2/+1", "above_valence_band_eV": 2.62, "below_conduction_band_eV": 1.24}, {"charges": "+1/0", "above_valence_band_eV": null, "below_conduction_band_eV": null}], "capture_of_a_carrier": {"charge_before": 3, "captures": "electron", "zero_phonon_line_eV": 1.99, "relaxation_energy_eV": 0.86, "mean_phonon_energy_meV": 75, "huang_rhys_factor": 11.4, "classical_barrier_to_nonradiative_capture_eV": 0.37, "emission_peak_if_radiative_eV": 1.13, "emission_width_at_300_K_eV": 0.63}}}}, "agreement": "The functionals r²SCAN, HSE06 and DD-RSH-CAM agree that this defect can turn positive (a donor level), but not on its charges: in r²SCAN it is stable at a charge of +3, +2 and +1; in HSE06 and DD-RSH-CAM at +3, +2, +1 and 0. A level counts here however deep it is, and needn't dope the crystal. In r²SCAN a state at a disputed charge isn't counted, so that difference may not be real. Further charges may be stable in each. Of the levels that can be compared, (+2/+1) differs most: HSE06 and DD-RSH-CAM put it 83% and 68% of the way up their gaps, and differ by 15% of the gap. Levels that aren't settled in r²SCAN, HSE06 and DD-RSH-CAM are left out of this comparison, and may differ more. These results aren't independent: the hybrids start from r²SCAN's structures and spins, or from each other's, and try no other charge, and r²SCAN takes HSE06's band edges.", "formation_energy_from_the_elements_in_mid_gap": {"about": "The guest comes from its element at 0 K, and any atom that it replaces returns to its own, so no compound limits their chemical potentials. The Fermi level is in the middle of HSE06's gap, and each method has its own lowest charge there. The elements have r²SCAN's structures and magnetic orders in each method, but for weak moments and moves worth under 0.05 eV, and any change that r²SCAN found in a larger supercell is added in each. Unless it's noted otherwise, the r²SCAN and rev-vdW-DF2 values are VASP's, shifted by our DFT code's difference from it on single points in r²SCAN. The HSE06 value comes from the same code and supercells as its levels, with no dispersion forces. The rev-vdW-DF2 value comes from single points in VASP on r²SCAN's structures and spins, at each charge within 0.5 eV of the lowest in r²SCAN. HSE06's and rev-vdW-DF2's formation energies haven't been checked against measurements. HSE06's value rests on elemental Nb, and a hybrid is poorly suited to a metal with partly filled d bands.", "r²SCAN": {"program": "VASP, shifted towards our DFT code", "charge": 3, "energy_eV": -2.38}, "HSE06": {"program": "our DFT code", "charge": 3, "energy_eV": -2.58, "by_charge_with_fermi_level_at_valence_band_top_eV": {"+3": -7.25, "+2": -5.53, "+1": -2.95}}, "rev-vdW-DF2": {"program": "VASP, shifted towards our DFT code", "charge": 3, "energy_eV": -2.05}, "agreement": {"on_the_sign": "they agree", "spread_eV": 0.53, "spread_as_percent_of_the_mean_size": 23}}, "explaining_quantities": {"about": "These are for the first supercell, and the charges that came out stable, except those whose energy is only an estimate. Each functional relaxes from the last one's structure, and stops once it's predicted to gain under 8 meV more (16 in r²SCAN, after its first step), so distances may be a few hundredths of an Å off its own minimum, or still the last one's. One k-point can split bonds that should be equal, by as much as 6% for a soft centre in a narrow gap, and so a splitting of that size doesn't show a real distortion. A guest's move off its site may be false too. Orbitals are Kohn–Sham ones at the supercell's one k-point, which misses the band edges, and count from that functional's own valence-band top with no correction for the cell's charge, so they aren't transition levels. The nearest atoms needn't all be bonded.", "host_band_edges_on_r²SCAN's_structure_with_the_mean_potentials_aligned": {"r²SCAN": {"valence_band_top_eV": 0.0, "conduction_band_bottom_eV": 2.14}, "HSE06": {"valence_band_top_eV": -0.37, "conduction_band_bottom_eV": 2.69}}, "host_static_permittivity_in_r²SCAN_principal_values": [16.8, 52.2, 52.2], "r²SCAN": {"moments_and_shares": "within VASP's atomic spheres", "nearest_atoms_of_the_replaced_atom_Å": {"O": [2.48, 2.49, 2.49, 2.49, 2.8, 2.8, 2.81, 2.81]}, "by_charge": {"+3": {"nearest_atoms_Å": {"O": [2.06, 2.08, 2.09, 2.1, 2.19, 2.24, 2.27, 2.29]}, "guest_off_its_site_Å": 0.32, "largest_move_of_a_host_atom_Å": 0.82, "the_cell's_moment_μB": 0, "highest_filled_orbital": {"eV": -0.65, "percent_on_the_guest": 0}, "lowest_empty_orbital": {"eV": 1.77, "percent_on_the_guest": 75}}, "+2": {"nearest_atoms_Å": {"O": [2.14, 2.15, 2.16, 2.16, 2.29, 2.31, 2.34, 2.36]}, "guest_off_its_site_Å": 0.29, "largest_move_of_a_host_atom_Å": 0.68, "the_cell's_moment_μB": 1, "moment_on_the_guest_μB": 0.77, "highest_filled_orbital": {"eV": 1.44, "percent_on_the_guest": 80}, "lowest_empty_orbital": {"eV": 2.06, "percent_on_the_guest": 1}}}}, "HSE06": {"moments_and_shares": "Hirshfeld's and Voronoi's, in our DFT code", "nearest_atoms_of_the_replaced_atom_Å": {"O": [2.46, 2.46, 2.46, 2.46, 2.82, 2.82, 2.82, 2.82]}, "by_charge": {"+3": {"nearest_atoms_Å": {"O": [2.01, 2.03, 2.05, 2.05, 2.25, 2.3, 2.34, 2.36]}, "guest_off_its_site_Å": 0.35, "largest_move_of_a_host_atom_Å": 0.79, "the_cell's_moment_μB": 0, "highest_filled_orbital": {"eV": -0.68, "percent_on_the_guest": 0}, "lowest_empty_orbital": {"eV": 2.63, "percent_on_the_guest": 62}}, "+2": {"nearest_atoms_Å": {"O": [2.1, 2.1, 2.11, 2.11, 2.32, 2.35, 2.38, 2.4]}, "guest_off_its_site_Å": 0.29, "largest_move_of_a_host_atom_Å": 0.67, "the_cell's_moment_μB": 1, "moment_on_the_guest_μB": 0.82, "highest_filled_orbital": {"eV": 1.15, "percent_on_the_guest": 68}, "lowest_empty_orbital": {"eV": 3.09, "percent_on_the_guest": 1}}, "+1": {"nearest_atoms_Å": {"O": [2.1, 2.11, 2.12, 2.13, 2.15, 2.42, 2.43, 2.46]}, "guest_off_its_site_Å": 0.33, "largest_move_of_a_host_atom_Å": 0.77, "the_cell's_moment_μB": 2, "moment_on_the_guest_μB": 0.82, "highest_filled_orbital": {"eV": 1.77, "percent_on_the_guest": 1}, "lowest_empty_orbital": {"eV": 3.24, "percent_on_the_guest": 0}}}}, "DD-RSH-CAM": {"moments_and_shares": "Hirshfeld's and Voronoi's, in our DFT code", "nearest_atoms_of_the_replaced_atom_Å": {"O": [2.45, 2.45, 2.45, 2.45, 2.83, 2.83, 2.83, 2.83]}, "by_charge": {"+3": {"nearest_atoms_Å": {"O": [1.99, 2.01, 2.03, 2.04, 2.25, 2.31, 2.35, 2.38]}, "guest_off_its_site_Å": 0.34, "largest_move_of_a_host_atom_Å": 0.79, "the_cell's_moment_μB": 0, "highest_filled_orbital": {"eV": -0.67, "percent_on_the_guest": 0}, "lowest_empty_orbital": {"eV": 3.15, "percent_on_the_guest": 63}}, "+2": {"nearest_atoms_Å": {"O": [2.09, 2.09, 2.11, 2.1, 2.33, 2.36, 2.39, 2.41]}, "guest_off_its_site_Å": 0.29, "largest_move_of_a_host_atom_Å": 0.67, "the_cell's_moment_μB": 1, "moment_on_the_guest_μB": 0.84, "highest_filled_orbital": {"eV": 0.9, "percent_on_the_guest": 69}, "lowest_empty_orbital": {"eV": 3.81, "percent_on_the_guest": 3}}, "+1": {"nearest_atoms_Å": {"O": [2.11, 2.12, 2.13, 2.13, 2.14, 2.38, 2.4, 2.44]}, "guest_off_its_site_Å": 0.28, "largest_move_of_a_host_atom_Å": 0.79, "the_cell's_moment_μB": 2, "moment_on_the_guest_μB": 0.84, "highest_filled_orbital": {"eV": 0.96, "percent_on_the_guest": 24}, "lowest_empty_orbital": {"eV": 3.95, "percent_on_the_guest": 1}}}}}, "structure": {"host": {"relaxed_in": "r²SCAN", "relaxed_by": "our DFT code", "cell": {"a": 3.842, "c": 4.483}, "sites": [["Pb", "1a", 0, 0, 0], ["Ti", "1b", 0.5, 0.5, 0.4515], ["O", "1b", 0.5, 0.5, 0.8398], ["O", "2c", 0.5, 0, 0.3487]], "starting_structure": "a measured one from the Crystallography Open Database"}, "defect_in_r²SCAN": {"supercell_vectors_Å": [[7.685, -3.842, 4.483], [3.842, 7.685, -4.483], [-3.842, 7.685, 4.483]], "the_16_nearest_atoms_from_the_guest_by_charge_Å": {"+3": [["O", -1.72, 0.02, 1.13], ["O", 1.73, -0.01, 1.15], ["O", 0.0, -1.75, 1.14], ["O", 0.0, 1.77, 1.12], ["O", -1.33, -1.32, -1.14], ["O", 1.4, 1.38, -1.08], ["O", 1.42, -1.4, -1.1], ["O", -1.38, 1.43, -1.13], ["Ti", 1.94, 1.95, 1.71], ["Ti", 1.96, -1.93, 1.76], ["Ti", -1.91, -1.96, 1.78], ["Ti", -1.92, 1.99, 1.73], ["Ti", -1.78, -1.77, -2.82], ["Ti", 1.84, -1.78, -2.79], ["Ti", 1.85, 1.82, -2.76], ["Pb", -3.78, 0.01, -0.35]], "+2": [["O", -1.78, 0.01, 1.19], ["O", 1.78, -0.01, 1.21], ["O", -0.01, 1.8, 1.19], ["O", -0.01, -1.79, 1.21], ["O", -1.43, -1.43, -1.06], ["O", 1.47, 1.46, -1.02], ["O", 1.49, -1.48, -1.04], ["O", -1.47, 1.51, -1.06], ["Ti", 1.92, 1.94, 1.74], ["Ti", 1.94, -1.92, 1.79], ["Ti", -1.92, 1.97, 1.77], ["Ti", -1.92, -1.94, 1.8], ["Ti", 1.85, 1.83, -2.72], ["Ti", -1.81, -1.8, -2.77], ["Ti", 1.84, -1.8, -2.75], ["Pb", -3.77, 0.0, -0.32]]}}}, "notes": {"on all the methods": ["Charges from +3 to +1 were calculated, in a supercell of 60 atoms whose images lie 9.7 Å apart. There, at one mean-value k-point, away from Γ, VASP relaxed 39 defect structures with PBEsol, and then, with r²SCAN, the best at each charge that the defect held. A relaxation stops, often at its first step in the second functional, once it is predicted to gain under 4 meV more in the first or 8 meV in the second (16 after its first step), and that gain is counted. One that runs out of steps may have up to 50 meV left. The size correction (after Kumagai and Oba) uses a static permittivity of 17 to 52 by axis. Of the structures in PBEsol, 24 began from random distortions, at charges of +3 and +2. Where PBEsol left other forms near the best there, the lowest few were relaxed in r²SCAN too. Last, two in PBEsol began from the best structure of a nearby charge. That stage found no clearly lower state that is counted. Since the first supercell's size can decide between close structures, one more of them, at a charge of +3, was relaxed in r²SCAN in a larger one too. No clearly lower state came of that.", "Only the nearest neighbours are listed, so longer bonds may be left out.", "Every value leaves out spin–orbit coupling, which in r²SCAN narrows the host's gap by 0.02 eV (1%).", "The host was relaxed with its symmetry kept. On a coarser k-mesh that both codes took, VASP's gap with the supercell's PAW files differs from our DFT code's in HSE06 by −0.065 eV (−2.1%), and in DD-RSH-CAM by −0.062 eV (−1.7%). The conduction-band bottom is set by our DFT code's gap, so depths below it from VASP's cells would change by as much against VASP's own.", "DD-RSH-CAM's share of exact exchange comes from the electronic permittivity in r²SCAN, and wasn't made self-consistent. Fitted to the screening in the random-phase approximation on r²SCAN's bands, its inverse range is 1.40 Å⁻¹.", "The search can still miss a lower structure. In 91 settled defects of a random sample, twelve further random starting structures at each charge that they held lowered the least energy at some Fermi level by over 0.1 eV in 11, in r²SCAN's first supercell. The median of those falls was 0.4 eV (17% of the gap), and the largest 1.9 eV. Counting unstable charges too, 27 of 424 states fell by over 0.1 eV. This record's values include no such further random structures.", "To scale any error here, 0.1 eV is 3.3% of this crystal's gap in HSE06. The tests and other runs of ours that the methods' notes cite mostly used earlier builds of the programs."], "on r²SCAN": ["Aligned by the mean electrostatic potential, HSE06's valence-band top lies 0.37 eV below r²SCAN's, and its conduction-band bottom 0.55 eV above r²SCAN's, whose gap is 2.14 eV with the supercell's settings. Unless it is said below, a deep level stays put while those edges move, so its depth changes by that edge's shift.", "With r²SCAN, VASP also relaxed the states that are stable or nearly so in a larger supercell, of 115 atoms whose images lie 12.2 Å apart, and corrected them likewise. That changed their energies by −0.41 eV at +3 and −0.24 eV at +2. The results include those changes, while the structures and the relaxation that follows a capture are the first cell's. Any other charge takes the change of the nearest one that was repeated. Counting from the valence-band top, the first cell alone gave (+3/+2) at 1.61 eV; (+2/+1) not settled; (+1/0) not settled. A still larger cell might move (+3/+2) and the formation energy by up to as much again, either way.", "The level (+2/+1) isn't given: a further electron may well be held like the one before it, but this method can't show how deeply. It isn't known whether the defect can turn negative.", "At a charge of +3, it has 8 O at 2.06 to 2.29 Å, where Pb had 8 O at 2.48 to 2.81 Å, and lies 0.3 Å off the site, and 4 O atoms have moved 0.7 to 0.8 Å towards the defect's site. At a charge of +2, with one unpaired electron and 87% of the atoms' spin on one Nb, it has 8 O at 2.14 to 2.36 Å, where Pb had 8 O at 2.48 to 2.81 Å, and lies 0.3 Å off the site.", "At a charge of +2 the defect can capture a hole from the valence-band top, which frees 1.78 eV. The atoms then move, by 1.6 amu^½ Å in mass-weighted distance, and give 0.64 eV to phonons, so the emission peaks at 1.14 eV. Of that relaxation, 0.22 eV is the correction for the cell's size, mostly for the ions' polarisation beyond it. The motion and its forces are only those within the cell. By the forces that set off that motion, the phonons' mean energy is 69 meV, and so the Huang–Rhys factor is 9.3. That makes the band 0.49 eV wide at half its height in the cold, and 0.53 eV at 300 K. The two states' parabolas cross 0.51 eV up, which is the classical barrier to capture without light. Any error in HSE06's gap passes into these energies. Stiff modes rule the phonons' mean energy, so the Huang–Rhys factor is a lower bound. This isn't the light of a transition within Nb's own d or f shells, which wasn't calculated. In our tests of an earlier version of this method in GaN, emission peaks were 0.15 to 0.9 eV too low, or 4 to 26% of its gap.", "Where Nb has a partly filled d or f shell, its levels are less sure, since r²SCAN misplaces such a shell. At a charge of +1 a state with two unpaired electrons lay lowest in PBEsol, but had some of its charge in a band. So the one that was kept, with no unpaired electrons, may be an excited state, and that charge more stable than it seems.", "These further numbers aren't settled. By r²SCAN's own states, at +3, +2 and +1, (+2/+1) lies 1.03 eV inside the conduction band. A carrier in a wide orbital is counted from its band edge there, and moves with it from r²SCAN to HSE06. The energy of so spread an electron depends on the cell. At its one k-point, the perfect crystal's lowest empty level lies 0.00 eV above the conduction-band bottom.", "Whether a charge more negative than +1 is stable isn't known, since that turns on an energy that this method can't give.", "These numbers aren't settled, and are only for information. With the Fermi level at the valence-band top, the formation energy came out at 1.51 eV or less at a charge of +1 and 4.55 eV or less at 0. A bound isn't a run's energy, but that of the next charge with a weakly bound carrier added.", "O₂ is taken as no richer than at 1000 K and 1 bar, and all else is at 0 K. With the Fermi level less than 1.09 eV above the valence-band top its energy is below zero, so it would form until it had pushed the Fermi level back.", "In such a compound of Pb and Ti, HSE06's gap may be too wide as well as too narrow, and the levels' depths err with it. The edges' error also passes into the formation energies of charged states, and of those with a shallow or localised carrier.", "The chemical potentials rest on energies at 0 K in r²SCAN, by our DFT code, of the elements, the host and any competing phases, each relaxed within its symmetry and searched for lower magnetic states in small cells. Those phases were picked from lists of known and predicted crystals by earlier calculations and learned potentials' estimates, so one may have been missed. Unmeasured cells that seem to be only the host with a little of the guest weren't counted.", "The potentials depend on a compound of which our lists have no measured structure. If it isn't really so stable, the defect would usually cost less."], "on HSE06": ["Our DFT code then relaxed the perfect cell and four of the defect's structures in HSE06, on the same lattice. The perfect cell's atoms moved by up to 0.04 Å, which gained 0.22 eV, and the defect's structures were given the same moves beforehand. The valence-band top and the gap of 3.12 eV are HSE06's by our DFT code for the crystal's own cell, whose atoms were relaxed likewise, but on a k-mesh and with its symmetry kept. That widened the gap by 0.06 eV.", "At each structure's end our DFT code searched for a lower electronic state, with the net spin free. The atoms were held in that search, so it can miss a state that is lower only once they have moved. For the states that count it found none more than 0.03 eV lower.", "With r²SCAN, VASP also relaxed the states that are stable or nearly so in a larger supercell, of 115 atoms whose images lie 12.2 Å apart, and corrected them likewise. That changed their energies by −0.41 eV at +3 and −0.24 eV at +2. HSE06 wasn't run in that cell, and its energies at those charges are given the same changes. A still larger cell might move a level by up to as much again, either way. Any other charge takes the change of the nearest one that was repeated.", "As the Fermi level rises through the gap, the defect's charge goes from +3 to +2, then +1, then 0. (+3/+2) lies 1.72 eV above the valence-band top and 1.39 eV below the conduction-band bottom. (+2/+1) lies 2.58 eV above the valence-band top and 0.53 eV below the conduction-band bottom. (+1/0) isn't settled: at a charge of 0, a further electron may well be held like the one before it, but this method can't show by how much. It isn't known whether the defect can turn negative.", "Counting from the valence-band top, the study from r²SCAN's energies, in HSE06's gap of 3.06 eV on r²SCAN's structure, has (+3/+2) at 1.78 eV; (+2/+1) not settled; (+1/0) not settled. Not all of that study's levels are settled.", "At a charge of +3, it has 8 O at 2.01 to 2.36 Å, where Pb had 8 O at 2.45 to 2.83 Å, and lies 0.4 Å off the site, and 4 O atoms have moved 0.7 to 0.8 Å towards the defect's site. At a charge of +2, with one unpaired electron and 83% of the atoms' spin on one Nb, it has 8 O at 2.10 to 2.40 Å, where Pb had 8 O at 2.45 to 2.83 Å, and lies 0.3 Å off the site. At a charge of +1, with two unpaired electrons and 83% of the atoms' spin on one Ti and one Nb, it has 8 O at 2.10 to 2.46 Å, where Pb had 8 O at 2.45 to 2.83 Å, and lies 0.3 Å off the site, and one O atom has moved 0.8 Å towards the defect's site.", "The defect's own relaxation in HSE06 gained 0.06 eV at +3, 0.03 eV at +2 and 0.25 eV at +1.", "At a charge of +2 the defect can capture a hole from the valence-band top, which frees 1.72 eV. The atoms then move, by 1.8 amu^½ Å in mass-weighted distance, and give 0.70 eV to phonons, so the emission peaks at 1.02 eV. Of that relaxation, 0.25 eV is the correction for the cell's size, mostly for the ions' polarisation beyond it. The motion and its forces are only those within the cell. By the forces that set off that motion, the phonons' mean energy is 71 meV, and so the Huang–Rhys factor is 10.0. That makes the band 0.52 eV wide at half its height in the cold, and 0.56 eV at 300 K. The two states' parabolas cross 0.37 eV up, which is the classical barrier to capture without light. Any error in HSE06's gap passes into these energies. Stiff modes rule the phonons' mean energy, so the Huang–Rhys factor is a lower bound. This isn't the light of a transition within Nb's own d or f shells, which wasn't calculated. This hybrid's light, as it's calculated here, wasn't checked against measurement.", "Where Nb has a partly filled d or f shell, its levels are less sure, since its starting structures and spins come from semilocal functionals, and a hybrid too can misplace such a shell.", "In such a compound of Pb and Ti, HSE06's gap may be too wide as well as too narrow, and the levels' depths err with it."], "on DD-RSH-CAM": ["Our DFT code then relaxed the perfect cell and four of the defect's structures in DD-RSH-CAM, on the same lattice. The perfect cell's atoms moved by up to 0.05 Å, which gained 0.43 eV, and the defect's structures were given the same moves beforehand. The valence-band top and the gap of 3.86 eV are DD-RSH-CAM's by our DFT code for the crystal's own cell, whose atoms were relaxed likewise, but on a k-mesh and with its symmetry kept. That widened the gap by 0.10 eV. DD-RSH-CAM's share of exact exchange falls from 100% at short range to 17% at long range, which is the inverse of the crystal's electronic permittivity, and is half way between at 0.3 Å. Where a band edge is made of d levels whose shell isn't full, DD-RSH-CAM's gap can be far too wide: by 1 to 3 eV in the monoxides from MnO to NiO (Liu et al., 2020, J. Phys.: Condens. Matter 32, 015502). In our tests it is 0.7 eV too wide in TiO₂, whose shell is empty, and in LiCoO₂, whose cobalt has no moment, it is 6.5 eV where HSE06 gives 4.2.", "At each structure's end our DFT code searched for a lower electronic state, with the net spin free. The atoms were held in that search, so it can miss a state that is lower only once they have moved. For the states that count it found none more than 0.03 eV lower.", "With r²SCAN, VASP also relaxed the states that are stable or nearly so in a larger supercell, of 115 atoms whose images lie 12.2 Å apart, and corrected them likewise. That changed their energies by −0.41 eV at +3 and −0.24 eV at +2. DD-RSH-CAM wasn't run in that cell, and its energies at those charges are given the same changes. A still larger cell might move a level by up to as much again, either way. Any other charge takes the change of the nearest one that was repeated.", "As the Fermi level rises through the gap, the defect's charge goes from +3 to +2, then +1, then 0. (+3/+2) lies 1.87 eV above the valence-band top and 1.99 eV below the conduction-band bottom. (+2/+1) lies 2.62 eV above the valence-band top and 1.24 eV below the conduction-band bottom. (+1/0) isn't settled: at a charge of 0, a further electron may well be held like the one before it, but this method can't show by how much. It isn't known whether the defect can turn negative.", "Counting from the valence-band top, the study from r²SCAN's energies, in HSE06's gap of 3.1 eV, has (+3/+2) at 1.78 eV; (+2/+1) not settled; (+1/0) not settled. That puts (+3/+2) 1.28 eV below HSE06's conduction-band bottom. Not all of that study's levels are settled.", "At a charge of +3, it has 8 O at 1.99 to 2.38 Å, where Pb had 8 O at 2.44 to 2.84 Å, and lies 0.3 Å off the site, and 4 O atoms have moved 0.7 to 0.8 Å towards the defect's site. At a charge of +2, with one unpaired electron and 84% of the atoms' spin on one Nb, it has 8 O at 2.09 to 2.41 Å, where Pb had 8 O at 2.44 to 2.84 Å, and lies 0.3 Å off the site. At a charge of +1, with two unpaired electrons and 86% of the atoms' spin on one Ti and one Nb, it has 8 O at 2.11 to 2.44 Å, where Pb had 8 O at 2.44 to 2.84 Å, and lies 0.3 Å off the site, and 2 O atoms have moved 0.6 to 0.8 Å towards the defect's site.", "The defect's own relaxation in DD-RSH-CAM gained 0.11 eV at +3, 0.05 eV at +2 and 0.71 eV at +1.", "At a charge of +3 the defect can capture an electron from the conduction-band bottom, which frees 1.99 eV. The atoms then move, by 2.0 amu^½ Å in mass-weighted distance, and give 0.86 eV to phonons, so the emission peaks at 1.13 eV. Of that relaxation, 0.34 eV is the correction for the cell's size, mostly for the ions' polarisation beyond it. The motion and its forces are only those within the cell. By the forces that set off that motion, the phonons' mean energy is 75 meV, and so the Huang–Rhys factor is 11. That makes the band 0.60 eV wide at half its height in the cold, and 0.63 eV at 300 K. The two states' parabolas cross 0.37 eV up, which is the classical barrier to capture without light. Any error in DD-RSH-CAM's gap passes into these energies. Stiff modes rule the phonons' mean energy, so the Huang–Rhys factor is a lower bound. This isn't the light of a transition within Nb's own d or f shells, which wasn't calculated. This hybrid's light, as it's calculated here, wasn't checked against measurement.", "Where Nb has a partly filled d or f shell, its levels are less sure, since its starting structures and spins come from semilocal functionals, and a hybrid too can misplace such a shell."]}, "run_times": ["HSE06 single point, with a search for lower states, in our DFT code, 2 runs (60 atoms): 194 to 396 s each on 8 vCPUs (AMD EPYC, Intel Xeon).", "HSE06 relaxation, with a search for lower states, in our DFT code, 5 runs (60 atoms): 192 to 2,762 s each on 8 vCPUs (AMD EPYC, Intel Xeon).", "HSE06 band edges of the host in our DFT code (5 atoms): 8 s on 16 vCPUs (AMD EPYC).", "HSE06 relaxation of the host's own cell in our DFT code (5 atoms): 46 s on 8 vCPUs (Intel Xeon).", "HSE06 band edges of the host in our DFT code (5 atoms): 23 s on 8 vCPUs (Intel Xeon).", "DD-RSH-CAM single point, with a search for lower states, in our DFT code, 2 runs (60 atoms): 433 to 919 s each on 8 vCPUs (AMD EPYC, Intel Xeon).", "DD-RSH-CAM relaxation, with a search for lower states, in our DFT code, 5 runs (60 atoms): 430 to 5,312 s each on 8 vCPUs (AMD EPYC, Intel Xeon).", "DD-RSH-CAM band edges of the host in our DFT code (5 atoms): 13 s on 16 vCPUs (AMD EPYC).", "DD-RSH-CAM relaxation of the host's own cell in our DFT code (5 atoms): 74 s on 8 vCPUs (Intel Xeon).", "DD-RSH-CAM band edges of the host in our DFT code (5 atoms): 29 s on 8 vCPUs (AMD EPYC).", "HSE06 single point of a reference in our DFT code, 2 runs (1 atoms): 18 to 20 s each on 8 vCPUs (AMD EPYC).", "r²SCAN single point, with a search for lower states, in our DFT code, 3 runs (60 atoms): 43 to 105 s each on 8 vCPUs (AMD EPYC, Intel Xeon).", "r²SCAN single point of a reference in our DFT code, 2 runs (1 atoms): 4 to 5 s each on 8 vCPUs (AMD EPYC).", "G₀W₀ of the host in our DFT code (5 atoms): 7 s on 16 vCPUs (AMD EPYC).", "G₀W₀ of a doped supercell in our DFT code (60 atoms): 118 s on 16 vCPUs (Intel Xeon)."]}